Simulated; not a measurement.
{"formula": "La3Fe2Ru4", "space_group": "P-1", "property": "altermagnetism and spin splitting", "method": {"name": "r²SCAN", "program": "dft", "known_error": "Its classing of a given order agreed with a second analysis for all 137 antiferromagnets in our tests, so it is as sure as the calculated order and structure."}, "notes": ["In the calculated order, spins are parallel out to 4.67 Å, and opposed in all of the Fe2–Fe3 pairs at 4.76 Å and in none of the Fe1–Fe1 pairs at 5.21 Å. An element's sites are numbered as they come in the structure. The real crystal's pattern can be another.", "The remaining notes are on the crystal's structure and ground state.", "r²SCAN puts the magnetic metals Cr, Fe and Co too low in energy beside many of their compounds, so one that has been made can seem unstable, most of all where that element is among its competing phases.", "r²SCAN can give a metal moments that are too large, or that the real one lacks, and can choose the wrong order."], "caution": "The crystal's structure or ground state is in some doubt; see the notes after the results.", "values": {"is_altermagnet": false, "largest_spin_moment_within_a_sphere_μB": 2.95}, "structure": {"cell": {"a": 5.213, "b": 5.284, "c": 13.805, "alpha": 85.31, "beta": 86.78, "gamma": 62.04}, "sites": [["La", "2i", 0.1437, 0.1688, 0.21], ["La", "2i", 0.166, 0.1707, 0.4585], ["La", "2i", 0.4893, 0.4987, 0.1263], ["Fe", "1a", 0, 0, 0], ["Fe", "1d", 0.5, 0, 0], ["Fe", "2i", 0.3475, 0.3308, 0.6665], ["Ru", "1c", 0, 0.5, 0], ["Ru", "1h", 0.5, 0.5, 0.5], ["Ru", "2i", 0.1512, 0.6705, 0.3317], ["Ru", "2i", 0.1961, 0.1531, 0.8392], ["Ru", "2i", 0.3454, 0.8322, 0.6663]], "relaxed_in": "r²SCAN", "starting_structure": "a guess, made by putting other elements into another crystal's structure, and relaxing or resizing it with learned potentials"}, "ground_state": {"method": "r²SCAN", "program": "dft", "energy_above_hull_meV_per_atom": 75, "magnetic_order": "antiferromagnetic", "kind_of_order_is_decided_in_this_method": false}, "notes_on_the_results": {"notes": ["It isn't an altermagnet, since a translation takes one spin's atoms to the other's, which makes the two spins' bands the same at every k-point. None of the orders that were searched is one.", "The remaining notes are on the crystal's structure and ground state.", "The magnetic order is undecided, since the lowest states are too close to rank with confidence."]}}